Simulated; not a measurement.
{"formula": "TiMn2Fe", "space_group": "F-43m", "property": "relaxed structure and formation energy", "method": {"name": "r²SCAN", "program": "dft", "known_error": "On magnetic metals in our tests, it missed measured formation enthalpies by 0.08 eV per atom and volumes by 2% on average. Its competing phases and elements may have used any of our builds. Put on one zero, their energies agreed within 0.13 meV per atom in nine of ten, but about one magnetic run in fifty ended in another state."}, "notes": ["A learned potential took the relaxation's first steps, and DFT finished it. No distortion of lower symmetry was looked for, except any that an order of spins or orbitals brings, so the crystal may be unstable against one.", "The hull is built from a list of measured and predicted phases of these elements, in the same method. Most of those were relaxed by a learned potential and then loosely by DFT, which in a few left the potential's cell as it was.", "In our tests the cohesive energies of 22 transition metals missed by 0.4 eV per atom on average, and a compound carries its elements' errors in proportion.", "A label such as Mn1 counts that element's sites, in the structure's order.", "The formation energy is relative to ω-Ti (lower in r²SCAN than its usual form), antiferromagnetic δ-Mn (lower in r²SCAN than its usual form) and ferromagnetic bcc Fe.", "Our list of phases has no other structure of this formula, so none was compared.", "r²SCAN puts the magnetic metals Cr, Fe and Co too low in energy beside many of their compounds, so one that has been made can seem unstable, most of all where that element is among its competing phases. In our tests, the formation energies of CoSb, Co₂P, Zr₂Co, HfCo₂, FeGe, FeSi and Cr₃Si lay about 0.1 to 0.2 eV per atom above measured ones, but those of Pt's alloys with Cr or Fe (CrPt₃, FePt, FePt₃ and Fe₃Pt) lay about as far below.", "r²SCAN can give a metal moments that are too large, or that the real one lacks, and can choose the wrong order.", "r²SCAN's large moments on Mn made several metals' volumes over 5% too large in our tests."], "caution": "Some of these results are doubtful; see the notes after them.", "values": {"formation_energy_eV_per_atom": -0.03, "energy_above_hull_meV_per_atom": 92, "cohesive_energy_eV_per_atom": 3.98, "band_gap_eV": 0.0, "states_at_fermi_level_per_eV_per_atom": 0.14, "unenhanced_sommerfeld_coefficient_mJ_per_K2_per_mol_of_atoms": 0.34, "density_g_per_cm3": 6.78, "volume_Å3_per_atom": 13.09, "magnetic_order": "ferrimagnetic", "kind_of_order_is_decided_in_this_method": true, "net_moment_μB_per_formula_unit": 1.99, "dimensions_of_bonding": 3, "is_polar": false, "nearest_neighbours_Å": {"Mn–Mn": 2.57, "Ti–Fe": 2.57, "Ti–Mn": 2.57}, "neighbours": {"Ti": "10 Mn (4 at 2.57 and 6 at 2.97 Å) and 4 Fe at 2.57 Å", "Mn1": "4 Mn at 2.57 Å, 4 Fe at 2.57 Å and 6 Ti at 2.97 Å", "Mn2": "4 Mn at 2.57 Å, 4 Ti at 2.57 Å and 6 Fe at 2.97 Å", "Fe": "4 Ti at 2.57 Å and 10 Mn (4 at 2.57 and 6 at 2.97 Å)"}, "lowest_mixture_of_other_formulas": [{"formula": "TiFe2", "space_group": "Fd-3m", "share_of_atoms": 0.375, "formation_energy_eV_per_atom": -0.218, "structure_is_by_analogy": true}, {"formula": "TiMn2", "space_group": "Cmcm", "share_of_atoms": 0.375, "formation_energy_eV_per_atom": -0.107, "structure_is_from": "the Materials Project"}, {"formula": "Mn", "share_of_atoms": 0.25}], "energy_above_that_mixture_meV_per_atom": 92}, "structure": {"cell": {"a": 5.938}, "sites": [["Ti", "4a", 0, 0, 0], ["Mn", "4b", 0.5, 0.5, 0.5], ["Mn", "4c", 0.25, 0.25, 0.25], ["Fe", "4d", 0.75, 0.75, 0.75]], "relaxed_in": "r²SCAN", "before_relaxation": {"source": "a calculated one from the Open Quantum Materials Database", "space_group": "F-43m", "cell": {"a": 5.768}, "sites": [["Ti", "4a", 0, 0, 0], ["Mn", "4b", 0.5, 0.5, 0.5], ["Mn", "4c", 0.25, 0.25, 0.25], ["Fe", "4d", 0.75, 0.75, 0.75]]}}, "notes_on_the_results": {"notes": ["The states at the Fermi level are averaged over about 0.1 eV. Its bands overlap so little that this average may be what gives it most of them, so they and the Sommerfeld coefficient are only rough.", "The TiFe₂ in the mixture lies 7 meV per atom below a measured form, which is in space group P6_3/mmc (COD 1539904).", "It has no gap, as the valence and conduction bands overlap, by at least 0.10 eV."]}, "run_times": {"relaxation_and_ground_state": ["The learned potential PET-OMat, first guess at the structure, which DFT may not use (4 atoms): 11 s on 4 vCPUs (AMD EPYC).", "r²SCAN single point, 3 runs (4 atoms, spin-polarised): from 12 s (6×6×6 k-mesh) to 17 s (1,024 k-points, light settings) on 4 vCPUs, summing to 44 s.", "r²SCAN relaxation, 3 runs (4 atoms, 9×9×9 k-mesh, spin-polarised): from 7 s (4 steps) to 12 s (2 steps) on 4 vCPUs, summing to 27 s.", "r²SCAN relaxation, 4 runs (spin-polarised): from 8 s (4 atoms, 16×16×16 k-mesh, 4 steps) to 19 s (4 atoms, 16×16×16 k-mesh, 5 steps) on 16 vCPUs, summing to 58 s.", "r²SCAN single point, 16 runs (spin-polarised, light settings): from 4 s (4 atoms, 9×9×9 k-mesh) to 33 s (8 atoms, 512 k-points) on 4 vCPUs, summing to 3.9 min.", "r²SCAN single point, 2 runs (spin-polarised): 13 s (16 atoms, 256 k-points, light settings) and 21 s (8 atoms, 2,048 k-points) on 16 vCPUs.", "r²SCAN single point with band energies, 4 runs (4 atoms, 16×16×16 k-mesh, spin-polarised): from 17 s (bands at 29 k-points) to 29 s (bands at 145 k-points) on 4 vCPUs, summing to 84 s.", "r²SCAN single point with band energies (4 atoms, 16×16×16 k-mesh, bands at 415 k-points, spin-polarised): 6 s on 16 vCPUs (AMD EPYC).", "Together these used 53 vCPU-minutes."]}}